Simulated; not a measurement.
{"formula": "AgCdInS3", "space_group": "Cm", "property": "point defect", "of": {"defect": "Ag vacancy"}, "method": {"name": "r²SCAN+rVV10 supercell at one k-point, searched from several starting structures in PBEsol, corrected for its size, and set against HSE06's band edges", "program": "VASP 6.6.1, with our DFT code for the band edges and the permittivity, and pydefect 0.10.1 for the correction"}, "notes": ["Charges from +1 to −1 were calculated, in a supercell of 48 atoms whose images lie 10.0 Å apart. There, at one mean-value k-point, away from Γ, VASP relaxed eight defect structures with PBEsol, and then, with r²SCAN+rVV10, the best at each charge that the defect held. A relaxation stops, often at its first step in the second functional, once it is predicted to gain under 4 meV more in the first or 8 meV in the second, and that gain is counted. One that runs out of steps may have up to 50 meV left. The size correction (after Kumagai and Oba) uses a static permittivity of 9.2 to 10.3 by axis.", "Only the nearest neighbours are listed, so longer bonds may be left out.", "The remaining notes are on the crystal's structure and ground state.", "r²SCAN+rVV10 puts Cu's and Ag's filled d levels too high, so such a compound's gap is typically 0.6 to 1.1 eV too narrow, and can close."], "caution": "Some of these results are doubtful; see the notes after them.", "values": {"host_band_gap_eV": 1.25, "stable_charges": [0, -1], "further_charges_may_be_stable": true, "transition_levels": [{"charges": "0/-1", "above_valence_band_eV": null, "below_conduction_band_eV": null}], "formation_energy_with_fermi_level_at_valence_band_top_eV": {"+1": 1.41, "0": null, "-1": 1.39}, "formation_energy_with_fermi_level_in_mid_gap_eV": 0.76, "growth_for_these_energies": {"favours_the_defect": "most", "chemical_potentials_from_elements_at_0_K_eV": {"Ag": -0.12}, "in_equilibrium_with": ["the phases into which the crystal would decompose, in its place", "solid Ag₂S from the Materials Project", "solid AgS₂ (structure by analogy)"]}, "opposite_growth": {"chemical_potentials_from_elements_at_0_K_eV": {"Ag": 0.0}, "in_equilibrium_with": ["the phases into which the crystal would decompose, in its place", "elemental Ag"], "adds_to_formation_energy_eV": 0.12}}, "structure": {"cell": {"a": 13.647, "b": 4.076, "c": 5.87, "beta": 115.59}, "sites": [["Ag", "2a", 0, 0, 0], ["Cd", "2a", 0.3358, 0, 0.3373], ["In", "2a", 0.6627, 0, 0.6511], ["S", "2a", 0.167, 0, 0.9073], ["S", "2a", 0.5004, 0, 0.2547], ["S", "2a", 0.829, 0, 0.5848]], "relaxed_in": "r²SCAN+rVV10", "starting_structure": "a calculated one, made by putting other elements into a structure from the Materials Project or the Crystallography Open Database and relaxing it with the learned potential PET-OMat"}, "ground_state": {"method": "r²SCAN+rVV10", "program": "our DFT code", "energy_above_hull_meV_per_atom": 20, "magnetic_order": "none"}, "notes_on_the_results": {"notes": ["Aligned by the mean electrostatic potential, HSE06's valence-band top lies 0.46 eV below r²SCAN+rVV10's, and its conduction-band bottom 0.24 eV above r²SCAN+rVV10's, whose gap is 0.55 eV with the supercell's settings. Unless it is said below, a deep level stays put while those edges move, so its depth changes by that edge's shift.", "The level (0/−1) isn't settled: at a charge of 0, the search for a trapped hole found only one that has at most a quarter of its orbital on any one atom, and whose depth this method can't give. It isn't known whether the defect can turn positive.", "At a charge of −1, its 4 nearest S (at first 2.53 to 2.56 Å away) move about 0.2 Å inwards.", "At a charge of +1 it or the atoms near it can rearrange, but the best such structure that was found misses being stable by 0.17 eV where it comes nearest: one S atom nearby moves 1.0 Å towards the site, and then has 1 S at 2.11 Å, while one other S atom moves 1.0 Å towards the site.", "These energies put the crystal 20 meV per atom above its competing phases of other formulas, which is within the functional's error, so it is taken as level with them, which narrows the chemical potentials' range or fixes them.", "These further numbers aren't settled. At a charge of 0 the search for a trapped hole found one that is bound by 0.19 eV, but only 23% of it lies on its leading atom. The distortion that traps the hole costs 0.23 eV, so that its light would peak at 0.83 eV.", "These numbers aren't settled, and are only for information. With the Fermi level at the valence-band top, the formation energy came out at 1.25 eV or less at a charge of 0. A bound isn't a run's energy, but that of the next charge with a weakly bound carrier added."], "on_the_method": {"known_error": "This sort of defect wasn't checked systematically, but donors' levels deeper than 0.1 eV were 0.4 eV from measured ones on average, and anion vacancies' 0.6 eV; formation energies were 0.5 eV off for Schottky and Frenkel pairs, nearly all in halides, and a like calculation of neutral oxygen vacancies was 0.8 eV off."}}, "run_times": {"this_property": ["Our DFT code, r²SCAN single point, 2 runs (6 atoms): 6 s (64 k-points) and 18 s (243 k-points) on 4 vCPUs (Intel Xeon).", "Our DFT code, r²SCAN single point with band energies, 2 runs (6 atoms, 144 k-points): 10 s (bands at 10 k-points) and 29 s (bands at 283 k-points) on 4 vCPUs (Intel Xeon).", "Our DFT code, HSE06 single point with band energies (6 atoms, 135 k-points, bands at 1 k-point): 2.4 min on 16 vCPUs (Intel Xeon).", "Our DFT code, r²SCAN single point with band energies (6 atoms, 135 k-points, bands at 4 k-points): 5 s on 4 vCPUs (Intel Xeon 6975P-C).", "Our DFT code, r²SCAN DFPT Γ-point phonons, permittivity and Born charges with their ground state (6 atoms, 243 k-points, further k-points of its own for the field's response): 7 s on one H100 GPU.", "pydefect, finite-size charge corrections, 15 runs: 2 to 4 s each on 4 vCPUs (AMD EPYC), summing to 40 s.", "Its runs, timed or not, include those on the perfect crystal, and any on an element, but not those behind its hull of competing phases."]}}